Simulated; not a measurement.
{"formula": "K2PtTe2", "space_group": "Immm", "property": "electric field gradients and quadrupole couplings", "method": {"name": "r²SCAN+rVV10", "program": "dft", "known_error": "In our tests on 74 crystals, 83 quadrupole couplings of various elements lay typically 10% from the measured ones, and within 25% four times in five, though small ones can be far off."}, "notes": ["The gradients are for atoms at rest. Vzz is the tensor's principal value of largest size. A coupling is the size of eQVzz/h, for the isotope's tabulated quadrupole moment Q (Stone, IAEA, INDC(NDS)-0833, 2021).", "Spin–orbit coupling is left out, which can move the gradients at and beside Pt and Te. In our tests it moved some heavy elements' by next to nothing, and Bi's in Bi₂Se₃ by over half.", "The remaining notes are on the crystal's structure and ground state.", "A crystal with this formula and space group has been made, but this one began from another, predicted structure, and needn't have the same arrangement of atoms.", "Without spin–orbit coupling, a narrow gap in r²SCAN+rVV10 of a compound of Sb, Te, Hg or Tl can be too wide as well as too narrow."], "values": {"sites": {"K": {"Vzz_1e21_V_per_m2": -2.05, "asymmetry": 0.24, "Vzz_axis": "along b", "isotope": "39K", "quadrupole_coupling_size_MHz": 2.99, "highest_NQR_line_MHz": 1.51}, "Pt": {"Vzz_1e21_V_per_m2": null}, "Te": {"Vzz_1e21_V_per_m2": -34.3, "asymmetry": 0.24}}}, "structure": {"cell": {"a": 4.039, "b": 5.704, "c": 14.586}, "sites": [["K", "4i", 0, 0, 0.3615], ["Pt", "2b", 0, 0.5, 0.5], ["Te", "4i", 0, 0, 0.1179]], "relaxed_in": "r²SCAN+rVV10", "starting_structure": "a calculated one from the Alexandria database"}, "ground_state": {"method": "r²SCAN+rVV10", "program": "dft", "energy_above_hull_meV_per_atom": 24, "magnetic_order": "none"}, "notes_on_the_results": {"notes": ["In 10²¹ V/m², Vzz comes out as +11.5 (asymmetry 0.68) at Pt. That isn't given as a value, since it's what is left of large parts that cancel, on which our codes have disagreed.", "The remaining notes are on the crystal's structure and ground state.", "The crystal lies 24 meV per atom above another structure of this formula, one from the Materials Project in space group Immm too but with its atoms arranged differently."]}, "run_times": {"this_property": ["r²SCAN+rVV10 single point with electric field gradients (5 atoms, 240 k-points): 16 s on 4 vCPUs (Intel Xeon)."]}}